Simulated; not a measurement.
{"formula": "BaZnAsO", "space_group": "P-3m1", "property": "electric field gradients and quadrupole couplings", "method": {"name": "r²SCAN", "program": "dft", "known_error": "In our tests on 74 crystals, 83 quadrupole couplings of various elements lay typically 10% from the measured ones, and within 25% four times in five, though small ones can be far off."}, "notes": ["The gradients are for atoms at rest. Vzz is the tensor's principal value of largest size. A coupling is the size of eQVzz/h, for the isotope's tabulated quadrupole moment Q (Stone, IAEA, INDC(NDS)-0833, 2021)."], "caution": "Some of these results are doubtful; see the notes after them.", "values": {"sites": {"Ba": {"Vzz_1e21_V_per_m2": 10.9, "asymmetry": 0.0, "isotope": "137Ba", "quadrupole_coupling_size_MHz": 61.9, "highest_NQR_line_MHz": 31.0}, "Zn": {"Vzz_1e21_V_per_m2": 1.39, "asymmetry": 0.0, "isotope": "67Zn", "quadrupole_coupling_size_MHz": 4.11, "highest_NQR_line_MHz": 1.23}, "As": {"Vzz_1e21_V_per_m2": 18.3, "asymmetry": 0.0, "Vzz_axis": "along c (towards a neighbouring As)", "isotope": "75As", "quadrupole_coupling_size_MHz": 137, "highest_NQR_line_MHz": 68.7}, "O": {"Vzz_1e21_V_per_m2": 5.52, "asymmetry": 0.0, "isotope": "17O", "quadrupole_coupling_size_MHz": 3.41, "highest_NQR_line_MHz": 1.02}}}, "structure": {"cell": {"a": 4.423, "c": 10.302}, "sites": [["Ba", "2d", "1/3", "2/3", 0.1387], ["Zn", "2d", "1/3", "2/3", 0.6672], ["As", "2c", 0, 0, 0.3815], ["O", "2d", "1/3", "2/3", 0.8728]], "relaxed_in": "r²SCAN", "starting_structure": "a calculated one from the Alexandria database"}, "ground_state": {"method": "r²SCAN", "program": "dft", "energy_above_hull_meV_per_atom": 94, "magnetic_order": "none"}, "notes_on_the_results": {"notes": ["By Löwdin's projections, As's p orbital along the axis of Vzz holds 1.01 electrons, and the two across it 1.50 each on average. These counts move charge from anions to cations, so they compare only between sites with like neighbours, and to about 0.03 electron. In our tests such counts followed large changes of a gradient, but not always those of about 10%.", "At Ba, Zn and O, a coarser mesh of k-points may change the gradient by up to a quarter, or by 0.04 × 10²¹ V/m² where it is small.", "The remaining notes are on the crystal's structure and ground state.", "The ground state's bands, in r²SCAN, touch or overlap only slightly, and that functional can close a real gap."]}, "run_times": {"this_property": ["r²SCAN single point with electric field gradients (8 atoms, 2,888 k-points): 16 s on 16 vCPUs (AMD EPYC).", "r²SCAN single point with electric field gradients (8 atoms, 1,125 k-points): 25 s on 4 vCPUs (AMD EPYC).", "r²SCAN single point (8 atoms, 605 k-points): 16 s on 4 vCPUs (AMD EPYC).", "Together these used 7.0 vCPU-minutes."]}}